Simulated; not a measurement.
{"formula": "NdCo2B2", "space_group": "I4/mmm", "property": "plasma frequency and Fermi velocity", "method": {"name": "r²SCAN", "program": "Our DFT code and BoltzTraP2 26.3.1", "known_error": "In our tests on 28 metals, its plasma frequencies missed the measured ones by 13% in the median and were mostly too high, most of all in the magnets Fe and FeSn, at 1.7 and 2.6 times the measured."}, "notes": ["BoltzTraP2 interpolated the bands from 278 irreducible k-points. The sums over the Fermi surface are at 300 K, without spin–orbit coupling. The plasma frequency is Drude's, unscreened. All electrons are taken to have one mean free path λ, which isn't calculated. Correlations that make electrons heavier are left out.", "The remaining notes are on the crystal's structure and ground state.", "Nd is calculated as trivalent, with its 4f electrons held in the core, so their moment and levels are left out. Its PAW file is pslibrary's, regenerated with an added f projector that was set by agreement with VASP."], "caution": "The crystal's structure or ground state is in some doubt; see the notes after the results.", "structure": {"cell": {"a": 3.564, "c": 9.954}, "sites": [["Nd", "2a", 0, 0, 0], ["Co", "4d", 0, 0.5, 0.25], ["B", "4e", 0, 0, 0.3352]], "relaxed_in": "r²SCAN", "starting_structure": "a calculated one from the Materials Project"}, "values": {"plasma_frequency_eV": 4.08, "rms_fermi_velocity_1e5_m_per_s": 4.69, "resistivity_times_mean_free_path_1e-16_ohm_m2": 14.4, "lowest_plasma_frequency_eV": 3.8, "highest_plasma_frequency_eV": 4.58, "resistivity_times_mean_free_path_along_best_axis_1e-16_ohm_m2": 11.2, "resistivity_times_mean_free_path_along_worst_axis_1e-16_ohm_m2": 16.7}, "ground_state": {"method": "r²SCAN", "program": "our DFT code", "energy_above_hull_meV_per_atom": 0, "magnetic_order_without_4f_moments": "none"}, "notes_on_the_results": {"notes": ["The plasma frequency is 3.80 eV in the ab plane and 4.58 along c, with a root mean square of 4.08. On their own k-mesh, these sums have 0.37 states per eV and atom at the Fermi level.", "The resistivity times λ is 16.7 × 10⁻¹⁶ Ω m² in the ab plane and 11.2 along c, with a harmonic mean of 14.4.", "The remaining notes are on the crystal's structure and ground state.", "Learned potentials relaxed some other structures of this formula and put them higher, and DFT didn't calculate them, so one may still be lower."]}, "run_times": {"this_property": ["Our DFT code, r²SCAN single point with band energies, 3 runs (5 atoms, 800 k-points): from 10 s (bands at 108 k-points) to 12 s (bands at 320 k-points) on 4 vCPUs (AMD EPYC), summing to 32 s.", "BoltzTraP2, band interpolation and Boltzmann transport, 2 runs (5 atoms, 5 bands): 5 s (278 irreducible k-points) and 6 s (108 irreducible k-points) on 4 vCPUs (AMD EPYC).", "Together these used 2.9 vCPU-minutes."]}}